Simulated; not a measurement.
{"formula": "Ta2Mn4Al3C3", "space_group": "C2/c", "property": "Bader charges", "method": {"name": "r²SCAN, with Bader's analysis of the density", "program": "our DFT code", "known_error": "In our tests on over 100 crystals, our DFT code's and VASP's mean charges of an element differed by 0.01 e in the median, and by about 0.3 e at most, in perchlorates, where our DFT code's match a calculation with all the electrons."}, "notes": ["A Bader charge is not an oxidation state: in a salt it's usually smaller, and in an alloy it also counts how the atoms share the space.", "Our own script averages the atoms' charges, and gives any maximum of the density on a bond between two like atoms of a non-metal or metalloid to those atoms.", "Electrons between the atoms, as in an electride, count as an atom's unless the density has a maximum there.", "The values leave out spin–orbit coupling.", "The remaining notes are on the crystal's structure and ground state.", "r²SCAN can give a metal moments that are too large, or that the real one lacks, and can choose the wrong order."], "structure": {"cell": {"a": 8.905, "b": 5.135, "c": 12.844, "beta": 103.23}, "sites": [["Ta", "8f", 0.0475, 0.0878, 0.8914], ["Mn", "8f", 0.1104, 0.4134, 0.0798], ["Mn", "8f", 0.2229, 0.4115, 0.42], ["Al", "4e", 0, 0.4434, 0.25], ["Al", "8f", 0.2352, 0.1482, 0.2493], ["C", "4c", 0.25, 0.25, 0], ["C", "8f", 0.0822, 0.2466, 0.5003]], "relaxed_in": "r²SCAN", "starting_structure": "a calculated one from the Open Quantum Materials Database"}, "values": {"mean_charges_e": {"Ta": 1.37, "Mn": 0.07, "Al": 0.58, "C": -1.58}, "mean_basin_volumes_Å3": {"Ta": 14.5, "Mn": 12.3, "Al": 11.7, "C": 9.8}}, "ground_state": {"method": "r²SCAN", "program": "our DFT code", "energy_above_hull_meV_per_atom": 84, "magnetic_order": "antiferromagnetic"}, "run_times": {"this_property": ["Our DFT code, r²SCAN single point with Bader charges (48 atoms, 150 k-points, spin-polarised): 1.8 min on 16 vCPUs (AMD EPYC)."]}}